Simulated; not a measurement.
{"formula": "SrPt2In2", "space_group": "I4/mmm", "property": "electric field gradients and quadrupole couplings", "method": {"name": "r²SCAN", "program": "dft", "known_error": "These runs use's own PAW data, which differ from the ground state's."}, "notes": ["The gradients are for atoms at rest. Vzz is the tensor's principal value of largest size. A coupling is the size of eQVzz/h, for the isotope's tabulated quadrupole moment Q (Stone, IAEA, INDC(NDS)-0833, 2021).", "Spin–orbit coupling is left out, which can move the gradients at and beside Pt and In. In our tests it moved some heavy elements' by next to nothing, and Bi's in Bi₂Se₃ by over half.", "We haven't compared a gradient at Pt with measurement, so the known error doesn't cover it."], "caution": "Some of these results are doubtful; see the notes after them.", "structure": {"cell": {"a": 4.455, "c": 11.656}, "sites": [["Sr", "2a", 0, 0, 0], ["Pt", "4e", 0, 0, 0.3874], ["In", "4d", 0, 0.5, 0.25]], "relaxed_in": "r²SCAN", "starting_structure": "a calculated one from the Alexandria database"}, "values": {"sites": {"Sr": {"Vzz_1e21_V_per_m2": 6.86, "asymmetry": 0.0, "isotope": "87Sr", "quadrupole_coupling_size_MHz": 50.6, "highest_NQR_line_MHz": 8.44}, "Pt": {"Vzz_1e21_V_per_m2": -15.0, "asymmetry": 0.0, "Vzz_axis": "along c (towards a neighbouring Pt)"}, "In": {"Vzz_1e21_V_per_m2": null}}}, "ground_state": {"method": "r²SCAN", "program": "dft", "energy_above_hull_meV_per_atom": 11, "magnetic_order": "none"}, "notes_on_the_results": {"notes": ["In 10²¹ V/m², Vzz comes out as +0.13 (asymmetry 0.00) at In. That isn't given as a value, since it changes much with the k-points.", "By Löwdin's projections in the DFT code, Pt's d orbitals hold 9.11 electrons, and dxy + dx²−y² − (dxz + dyz)/2 − dz² is +0.06, with z along the axis of Vzz. These counts move charge from anions to cations, so they compare only between sites with like neighbours, and to about 0.03 electron. A positive imbalance makes Vzz more positive, but uneven p orbitals, which aren't counted, often outweigh it.", "The gradient at Pt is what is left of large parts that cancel.", "At Sr, a coarser mesh of k-points may change the gradient by up to a quarter, or by 0.04 × 10²¹ V/m² where it is small.", "The remaining notes are on the crystal's structure and ground state.", "The crystal lies 11 meV per atom above another structure of this formula, one from Alexandria in space group P2_1/m."]}, "run_times": {"this_property": ["r²SCAN single point with electric field gradients (5 atoms, 3,888 k-points): 51 s on 4 vCPUs (Intel Xeon).", "r²SCAN single point with electric field gradients on a coarser k-mesh as a check (5 atoms, 1,600 k-points): 15 s on 4 vCPUs (Intel Xeon).", "r²SCAN single point (5 atoms, 864 k-points): 14 s on 4 vCPUs (AMD EPYC).", "Together these used 5.3 vCPU-minutes."]}}